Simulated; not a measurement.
{"formula": "CaLaMg14", "space_group": "P-6m2", "property": "plasma frequency and Fermi velocity", "method": {"name": "r²SCAN", "program": "The DFT code and BoltzTraP2 26.3.1", "known_error": "In our tests on 28 metals, its plasma frequencies missed the measured ones by 13% in the median and were mostly too high, most of all in the magnets Fe and FeSn, at 1.7 and 2.6 times the measured."}, "notes": ["BoltzTraP2 interpolated the bands from 308 irreducible k-points. The sums over the Fermi surface are at 300 K, without spin–orbit coupling. The plasma frequency is Drude's, unscreened. All electrons are taken to have one mean free path λ, which isn't calculated. Correlations that make electrons heavier are left out."], "caution": "The crystal's structure or ground state is in some doubt; see the notes after the results.", "values": {"plasma_frequency_eV": 3.1, "rms_fermi_velocity_1e5_m_per_s": 4.91, "resistivity_times_mean_free_path_1e-16_ohm_m2": 27.7, "lowest_plasma_frequency_eV": 2.27, "highest_plasma_frequency_eV": 3.45, "resistivity_times_mean_free_path_along_best_axis_1e-16_ohm_m2": 23.7, "resistivity_times_mean_free_path_along_worst_axis_1e-16_ohm_m2": 41.8}, "structure": {"cell": {"a": 6.688, "c": 10.405}, "sites": [["Ca", "1a", 0, 0, 0], ["La", "1b", 0, 0, 0.5], ["Mg", "2h", "1/3", "2/3", 0.2553], ["Mg", "3j", 0.5031, 0.4969, 0], ["Mg", "3k", 0.5074, 0.4926, 0.5], ["Mg", "6n", 0.8272, 0.1728, 0.2484]], "relaxed_in": "r²SCAN", "starting_structure": "a calculated one from the Alexandria database"}, "ground_state": {"method": "r²SCAN", "program": "dft", "energy_above_hull_meV_per_atom": 100, "magnetic_order": "none"}, "notes_on_the_results": {"notes": ["The plasma frequency is 3.45 eV in the ab plane and 2.27 along c, with a root mean square of 3.10. On their own k-mesh, these sums have 0.39 states per eV and atom at the Fermi level.", "The resistivity times λ is 23.7 × 10⁻¹⁶ Ω m² in the ab plane and 41.8 along c, with a harmonic mean of 27.7.", "The remaining notes are on the crystal's structure and ground state.", "Learned potentials relaxed some other structures of this formula and put them higher, and DFT didn't calculate them, so one may still be lower."]}, "run_times": {"this_property": ["r²SCAN single point with band energies, 7 runs (16 atoms, 144 k-points): from 7 s (bands at 24 k-points) to 58 s (bands at 308 k-points) on 16 vCPUs, summing to 4.6 min.", "BoltzTraP2, band interpolation and Boltzmann transport, 4 runs (16 atoms, 9 bands): from 3 s (24 irreducible k-points) to 5 s (308 irreducible k-points) on 4 vCPUs, summing to 16 s.", "Together these used 74 vCPU-minutes."]}}